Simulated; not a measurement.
{"formula": "CrRuRh2", "space_group": "I4/mmm", "property": "magnetic ground state among collinear orders", "method": {"name": "r²SCAN", "program": "dft", "known_error": "On metals of V to Ni other than oxides and halides in our tests, it told rightly whether a magnet has a net moment or is an antiferromagnet in 82 of 96, made strong magnets' net moments 14% too large on average, and gave moments to 13 of 22 that have no magnetic order. Its competing phases and elements may have used any of our builds. Put on one zero, their energies agreed within 0.13 meV per atom in nine of ten, but about one magnetic run in fifty ended in another state."}, "notes": ["The moments are spins alone, and a site's is that within a sphere whose radius is about 0.4 of its atom's shortest bond.", "r²SCAN puts the magnetic metals Cr, Fe and Co too low in energy beside many of their compounds, so one that has been made can seem unstable, most of all where that element is among its competing phases.", "Plain r²SCAN's moments in the antiferromagnetic metals that we tested were about right where the measured ones are large, but 1 to 2 μB too high where those are about 2 μB or less. Plain r²SCAN also gives moments, small or large, to many metals that have no magnetic order."], "caution": "Some of these results are doubtful; see the notes after them.", "values": {"magnetic_order": "antiferromagnetic", "kind_of_order_is_decided_in_this_method": true, "net_moment_μB_per_formula_unit": 0.0, "site_moments_μB": {"Cr": [2.7, -2.7], "Ru": [1.05, -1.05]}, "list_of_orders": [{"order": "the ground state's order (spins opposed in all of the Cr–Ru pairs at 2.68 Å, none at 3.78 Å and none of the Cr–Cr pairs at 3.79 Å)", "energy_meV_per_magnetic_atom": -167}, {"order": "spins opposed in 3/4 of the Cr–Ru pairs at 2.68 Å, none at 3.78 Å and half of the Cr–Cr pairs at 3.79 Å (0.5 μB on Ru)", "energy_meV_per_magnetic_atom": -60}, {"order": "spins opposed in half of the Cr–Ru pairs at 2.68 Å, all at 3.78 Å and all of the Cr–Cr pairs at 3.79 Å (0.2 μB on Ru)", "energy_meV_per_magnetic_atom": -21}, {"order": "parallel spins (0.4 μB on Ru)", "energy_meV_per_magnetic_atom": 0}]}, "structure": {"cell": {"a": 3.782, "c": 7.594}, "sites": [["Cr", "2a", 0, 0, 0], ["Ru", "2b", 0, 0, 0.5], ["Rh", "4d", 0, 0.5, 0.25]], "relaxed_in": "r²SCAN", "starting_structure": "a calculated one from the Alexandria database"}, "ground_state": {"method": "r²SCAN", "program": "dft", "energy_above_hull_meV_per_atom": 43}, "notes_on_the_results": {"notes": ["By their coarse meshes of k-points, the list's energies can be several meV off.", "Spins are parallel out to 3.78 Å, and opposed in all of the Cr–Cr pairs at 4.64 Å and in none at 5.35 Å. The spins form alternating (001) layers, 3.8 Å apart.", "This is the lowest state found from eight collinear starts. The list's distances and energies, per Cr, are from rougher runs with fewer k-points, on the structure relaxed from parallel spins. With the two compared states relaxed and with the full k-points, this state lies 176 meV per Cr below parallel spins. The list leaves out further states, from +55 up.", "The ground state leaves out spin–orbit coupling, which is strong on Ru, and can change or remove the moments, and with them the order and any gap."]}}